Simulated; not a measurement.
{"material": "amorphous SiO₂/largely crystalline HfO₂ with an oxide layer of 75% Dy and 25% Ti", "family": "dipole layers between amorphous silica and largely crystalline hafnia", "design": {"dopant": "Dy", "codopant": "Ti", "share": 25}, "added_cations_1e14_per_cm2": {"Dy": 5.44, "Ti": 1.81}, "method": "Learned potentials made this structure. NEP89 quenched the two films, and PET-MAD relaxed them, and then, with every mass set to 25 u, melted the middle of the stack at 5000 K, held it at 3200 K for 4.5 ps, cooled it to 1400 K in 9 ps and then to 100 K, and relaxed it. r²SCAN in our DFT code at 500 eV (PAW, Γ point, dipole correction) then relaxed it for up to 12 steps, towards 0.12 eV/Å. Atoms tagged 0 stayed where the potentials put them, and those tagged 2 moved as one body. The undoped stacks' and crystalline oxides' values were calculated beforehand in our DFT code, with the same PAW files. A threshold shift is the vacuum step of a blank, which is the same stack with a layer of HfO₂, less this stack's. The learned potential is poor for open 4f shells, so it melted Y in place of Dy, and only the DFT relaxation tells the two apart. There Dy is trivalent, with its 4f electrons held in the core, so their levels are left out of the gap.", "check_against_measurements": "This method missed its check: for six elements, differences between mean shifts were 0.32 V off, where 0.25 was allowed and predicting no change gives 0.44. That supports a large change's direction, and not its size. The other quantities are unchecked. Measured with Dy alone, in other stacks: about −0.25 V from a 1 nm cap, of which an unknown share reached the interface (Van Elshocht et al., Journal of Vacuum Science and Technology B 27, 209, 2009). Measured with Ti alone, in other stacks: about +0.25 V for 1 nm of its oxide (Maeng et al., Applied Physics Letters 96, 082905, 2010).", "limits": "There is no silicon channel, gate metal or fixed charge, and the layer was put at the interface by hand. The potentials have no explicit long-range electrostatics. PET-MAD's energies favour large dipoles more than r²SCAN's do, so it probably exaggerates differences between layers. The slab's free faces can set its gap. The melt's height is fixed by an assumed volume for each oxide, which the added thickness mostly repeats.", "note": "This is one small glass. Its step scatters from glass to glass by 0.6 to 1.2 V, depending on the layer, so only the mean of many is a prediction. A state's shares are as our DFT code divides it among the atoms, and another division would give other shares.", "caution": "Some of these results are doubtful; see the notes after them.", "zero_of_the_shifts": "The blank only adds HfO₂ to HfO₂, which should shift nothing, yet its vacuum step lies 0.26 ± 0.05 V from that of the stack with no layer, for an unknown cause. So the zero of these shifts is unsure by about that much, and those from the blank were mostly more negative than the measured ones. This layer's mean shift is negative from the blank and positive from the stack with no layer, so the calculation doesn't show which way it moves a threshold.", "threshold_shift_of_all_cells_V": {"mean": -0.188, "standard_error": 0.069, "cells": 127, "mean_from_the_stack_with_no_layer": 0.077}, "r2SCAN": {"vacuum_step_hafnia_less_silica_eV": -0.589, "slab_gap_eV": 3.307, "highest_filled_state_shares": {"O": 0.94, "Si": 0.0, "Hf": 0.04, "Ti": 0.01, "Dy": 0.0}, "lowest_empty_state_shares": {"O": 0.2, "Si": 0.0, "Hf": 0.02, "Ti": 0.77, "Dy": 0.01}, "threshold_shift_V": -0.179, "largest_force_left_eV_per_angstrom": 0.116, "dopants": {"Dy": {"effective_coordination_number": 5.55, "oxygen_bond_angstrom": 2.279, "share_of_its_oxygens_on_Si": 0.58, "share_of_its_oxygens_on_Hf": 0.5}, "Ti": {"effective_coordination_number": 4.41, "oxygen_bond_angstrom": 1.87, "share_of_its_oxygens_on_Si": 0.33, "share_of_its_oxygens_on_Hf": 0.44}}, "Si_O_Si_bridges": 39, "oxygens_on_one_Si": 18, "O_O_bonds": 0}, "structure_from_the_learned_potentials": {"cell_angstrom": [10.5, 10.5, 29.0], "elements": "O Si Si O O Si Si O O Si O O O O O O Si Si O O O O O Si O O O O O Si O O Si Si Si O O O O O Si O Si O O Si O Si O O O O O O Si Si Si O Si O Si O O O O O Si Si Si O O O O O Hf O O O O O Hf O Hf O Hf O O O O Hf O O O O O Hf O Hf Hf O Hf O O Hf Hf O O O O Hf O O Hf O O Hf Hf O Hf Hf O Hf Hf O O O Hf O O O O Hf O Hf O O Hf Hf O O O O O O Ti O Dy O Dy O O Dy Dy Dy O O O Ti Dy O O O O O O", "tags": "100010010110110111110011000011111010011100101100100110011100101100100111222212212121221211222221122221211212112212211212111111212112211222111111111111111111111111111", "positions_angstrom": [[0.507, 4.064, 10.31], [0.858, 0.258, 6.46], [0.683, 7.931, 6.113], [0.767, 7.976, 7.743], [10.354, 3.426, 12.82], [5.648, 7.048, 6.367], [1.409, 3.101, 6.526], [2.933, 8.51, 14.366], [6.904, 7.275, 5.315], [1.819, 0.616, 10.993], [0.192, 0.746, 11.404], [8.52, 2.298, 7.988], [5.174, 8.491, 11.796], [7.517, 2.226, 12.719], [2.857, 6.079, 7.832], [4.569, 6.836, 9.793], [4.6, 4.675, 15.038], [7.271, 1.026, 11.677], [9.844, 7.056, 10.631], [1.926, 7.089, 10.174], [10.346, 3.455, 6.267], [1.143, 9.414, 5.579], [1.05, 4.862, 20.116], [9.924, 9.821, 11.155], [4.306, 6.373, 5.711], [8.108, 4.556, 6.766], [7.948, 8.412, 7.399], [8.141, 2.042, 5.515], [7.111, 4.231, 17.49], [7.745, 2.622, 9.388], [8.676, 5.005, 11.48], [2.98, 4.587, 9.87], [0.776, 7.198, 11.385], [8.178, 8.204, 5.779], [5.677, 7.87, 10.426], [1.36, 10.481, 7.983], [1.685, 6.778, 5.585], [1.97, 9.737, 10.102], [6.259, 9.034, 9.4], [9.885, 9.012, 16.42], [8.206, 0.493, 6.068], [6.148, 6.028, 7.515], [9.776, 3.783, 11.365], [6.993, 0.261, 7.163], [5.661, 8.744, 14.484], [9.521, 8.222, 15.027], [1.627, 2.932, 8.113], [8.802, 3.104, 6.592], [9.961, 9.441, 9.568], [5.395, 8.51, 7.096], [6.852, 3.969, 9.018], [8.917, 2.704, 10.501], [7.13, 7.135, 11.016], [9.749, 0.4, 6.583], [2.838, 5.842, 6.238], [1.846, 3.42, 9.653], [8.471, 6.286, 10.531], [8.352, 10.195, 11.538], [6.639, 9.308, 7.832], [1.596, 1.596, 5.892], [5.152, 0.929, 18.916], [2.412, 4.269, 5.953], [0.393, 8.732, 11.932], [6.851, 1.46, 10.134], [9.667, 7.594, 5.589], [8.064, 9.692, 5.074], [3.095, 6.163, 9.445], [0.899, 9.18, 8.834], [7.376, 5.182, 8.084], [8.379, 6.045, 8.951], [2.412, 0.575, 12.482], [2.288, 2.023, 10.351], [4.668, 6.497, 22.115], [4.338, 8.247, 23.926], [3.19, 9.997, 23.5], [7.147, 4.747, 23.88], [8.774, 6.759, 17.942], [9.591, 8.25, 23.923], [7.19, 10.0, 21.92], [1.144, 7.172, 17.965], [0.526, 1.247, 22.393], [3.816, 6.116, 18.842], [5.782, 4.746, 22.401], [5.894, 10.02, 18.399], [3.192, 2.997, 23.497], [1.895, 4.752, 23.876], [9.566, 1.752, 15.597], [7.196, 6.491, 21.918], [8.993, 4.636, 15.67], [7.553, 10.079, 19.871], [4.666, 2.997, 22.107], [4.664, 10.0, 22.115], [9.917, 6.501, 22.11], [1.893, 1.247, 23.866], [9.59, 4.752, 23.926], [2.096, 10.056, 19.824], [6.072, 8.132, 20.284], [8.446, 6.498, 23.503], [5.781, 1.249, 22.405], [9.588, 1.243, 23.921], [8.444, 2.998, 23.508], [3.484, 3.458, 19.137], [1.94, 3.001, 21.914], [5.03, 4.445, 18.375], [4.377, 7.474, 15.175], [7.196, 2.998, 21.922], [0.986, 1.221, 20.297], [9.916, 3.001, 22.118], [8.358, 1.338, 20.263], [9.961, 8.344, 18.52], [9.91, 9.997, 22.105], [7.149, 8.247, 23.872], [7.658, 5.961, 16.491], [1.94, 9.994, 21.913], [1.945, 6.497, 21.913], [7.665, 3.062, 19.636], [7.578, 6.404, 19.794], [4.335, 1.252, 23.926], [4.872, 8.009, 18.68], [3.192, 6.496, 23.501], [5.749, 2.333, 18.351], [1.701, 3.033, 19.657], [2.028, 6.638, 19.666], [1.728, 3.081, 14.786], [0.756, 8.312, 20.246], [1.071, 9.869, 18.137], [0.531, 4.751, 22.399], [8.575, 8.214, 20.029], [1.897, 8.249, 23.87], [5.762, 5.827, 15.398], [8.926, 2.416, 17.973], [8.444, 9.997, 23.502], [7.146, 1.252, 23.881], [10.309, 0.904, 17.296], [9.003, 10.17, 18.413], [4.337, 4.743, 23.921], [0.53, 8.251, 22.395], [5.778, 8.248, 22.401], [6.228, 6.56, 18.08], [5.814, 0.968, 20.381], [6.072, 4.678, 20.125], [8.645, 4.736, 19.973], [4.473, 1.169, 14.653], [1.403, 0.428, 15.716], [5.983, 2.074, 14.008], [6.895, 2.261, 15.491], [2.902, 2.047, 16.222], [1.216, 2.312, 17.803], [0.512, 1.508, 13.887], [1.084, 6.104, 12.465], [3.551, 0.664, 18.817], [1.661, 8.706, 16.197], [0.859, 5.083, 14.284], [7.244, 8.659, 13.119], [8.118, 7.352, 15.0], [4.257, 3.918, 16.436], [3.291, 8.408, 19.832], [8.34, 3.025, 16.328], [4.109, 9.977, 13.234], [3.344, 5.671, 14.674], [6.112, 0.308, 12.598], [3.836, 8.201, 16.901], [0.316, 7.231, 14.944], [5.13, 3.718, 13.862], [9.202, 9.336, 13.9]]}, "structure_after_r2SCAN": {"cell_angstrom": [10.5, 10.5, 29.0], "elements": "O Si Si O O Si Si O O Si O O O O O O Si Si O O O O O Si O O O O O Si O O Si Si Si O O O O O Si O Si O O Si O Si O O O O O O Si Si Si O Si O Si O O O O O Si Si Si O O O O O Hf O O O O O Hf O Hf O Hf O O O O Hf O O O O O Hf O Hf Hf O Hf O O Hf Hf O O O O Hf O O Hf O O Hf Hf O Hf Hf O Hf Hf O O O Hf O O O O Hf O Hf O O Hf Hf O O O O O O Ti O Dy O Dy O O Dy Dy Dy O O O Ti Dy O O O O O O", "tags": "100010010110110111110011000011111010011100101100100110011100101100100111222212212121221211222221122221211212112212211212111111212112211222111111111111111111111111111", "positions_angstrom": [[0.558, 4.034, 10.299], [0.858, 0.258, 6.46], [0.683, 7.931, 6.113], [0.767, 7.976, 7.743], [10.449, 3.298, 12.784], [5.648, 7.048, 6.367], [1.409, 3.101, 6.526], [3.049, 8.214, 14.216], [6.904, 7.275, 5.315], [1.872, 0.549, 10.965], [0.255, 0.646, 11.422], [8.52, 2.298, 7.988], [5.203, 8.336, 11.765], [7.59, 2.054, 12.688], [2.857, 6.079, 7.832], [4.649, 6.741, 9.737], [4.694, 4.42, 14.905], [7.32, 0.887, 11.626], [9.933, 6.985, 10.592], [2.025, 7.022, 10.175], [10.346, 3.455, 6.267], [1.143, 9.414, 5.579], [1.239, 4.492, 19.96], [9.992, 9.716, 11.185], [4.306, 6.373, 5.711], [8.108, 4.556, 6.766], [7.948, 8.412, 7.399], [8.141, 2.042, 5.515], [7.245, 3.908, 17.305], [7.76, 2.617, 9.394], [8.754, 4.961, 11.485], [3.054, 4.517, 9.836], [0.865, 7.09, 11.365], [8.178, 8.204, 5.779], [5.734, 7.781, 10.387], [1.36, 10.481, 7.983], [1.685, 6.778, 5.585], [2.009, 9.682, 10.058], [6.281, 8.995, 9.397], [10.018, 8.756, 16.284], [8.206, 0.493, 6.068], [6.148, 6.028, 7.515], [9.844, 3.724, 11.36], [6.993, 0.261, 7.163], [5.761, 8.567, 14.421], [9.613, 7.971, 14.905], [1.627, 2.932, 8.113], [8.802, 3.104, 6.592], [9.978, 9.393, 9.584], [5.395, 8.51, 7.096], [6.852, 3.969, 9.018], [8.956, 2.689, 10.476], [7.204, 7.071, 10.964], [9.749, 0.4, 6.583], [2.838, 5.842, 6.238], [1.888, 3.381, 9.649], [8.556, 6.223, 10.507], [8.408, 10.081, 11.518], [6.639, 9.308, 7.832], [1.596, 1.596, 5.892], [5.332, 0.55, 18.727], [2.412, 4.269, 5.953], [0.509, 8.627, 11.901], [6.907, 1.4, 10.101], [9.667, 7.594, 5.589], [8.064, 9.692, 5.074], [3.16, 6.097, 9.431], [0.899, 9.18, 8.834], [7.376, 5.182, 8.084], [8.434, 6.0, 8.926], [2.523, 0.471, 12.421], [2.303, 1.972, 10.335], [4.878, 6.106, 21.954], [4.547, 7.855, 23.765], [3.399, 9.606, 23.339], [7.356, 4.356, 23.719], [8.941, 6.412, 17.769], [9.8, 7.859, 23.762], [7.399, 9.609, 21.76], [1.32, 6.814, 17.795], [0.735, 0.856, 22.233], [3.995, 5.75, 18.686], [5.992, 4.355, 22.241], [6.075, 9.642, 18.222], [3.402, 2.605, 23.337], [2.104, 4.361, 23.715], [9.671, 1.416, 15.469], [7.405, 6.1, 21.758], [9.132, 4.322, 15.531], [7.725, 9.693, 19.722], [4.875, 2.606, 21.946], [4.873, 9.608, 21.955], [10.126, 6.109, 21.95], [2.103, 0.856, 23.705], [9.8, 4.361, 23.766], [2.275, 9.676, 19.661], [6.261, 7.759, 20.117], [8.655, 6.106, 23.342], [5.99, 0.858, 22.244], [9.798, 0.852, 23.761], [8.653, 2.607, 23.348], [3.616, 3.072, 18.889], [2.15, 2.61, 21.753], [5.197, 4.082, 18.218], [4.519, 7.221, 15.028], [7.405, 2.606, 21.761], [1.187, 0.831, 20.148], [10.126, 2.61, 21.957], [8.523, 0.949, 20.129], [10.132, 7.98, 18.375], [10.119, 9.606, 21.944], [7.358, 7.856, 23.711], [7.796, 5.646, 16.331], [2.15, 9.603, 21.752], [2.154, 6.105, 21.753], [7.82, 2.672, 19.52], [7.764, 6.029, 19.637], [4.544, 0.86, 23.765], [5.045, 7.642, 18.524], [3.402, 6.105, 23.34], [5.916, 1.971, 18.188], [1.865, 2.661, 19.522], [2.207, 6.268, 19.496], [1.846, 2.853, 14.785], [0.947, 7.934, 20.082], [1.226, 9.514, 17.987], [0.74, 4.36, 22.238], [8.771, 7.828, 19.89], [2.106, 7.858, 23.71], [5.873, 5.558, 15.237], [9.036, 2.053, 17.837], [8.653, 9.605, 23.341], [7.356, 0.86, 23.72], [10.422, 0.541, 17.156], [9.168, 9.803, 18.294], [4.546, 4.352, 23.76], [0.739, 7.86, 22.234], [5.988, 7.857, 22.241], [6.406, 6.211, 17.928], [5.98, 0.59, 20.203], [6.243, 4.291, 19.968], [8.815, 4.352, 19.801], [4.558, 0.915, 14.618], [1.556, 0.141, 15.589], [6.05, 1.833, 13.945], [6.996, 1.957, 15.408], [3.031, 1.768, 16.212], [1.307, 1.953, 17.699], [0.67, 1.33, 13.845], [1.153, 5.952, 12.398], [3.727, 0.28, 18.623], [1.792, 8.401, 16.044], [1.0, 4.86, 14.207], [7.313, 8.495, 13.043], [8.209, 7.107, 14.892], [4.396, 3.636, 16.291], [3.474, 8.026, 19.679], [8.471, 2.716, 16.206], [4.158, 9.782, 13.188], [3.435, 5.408, 14.554], [6.152, 0.147, 12.509], [3.983, 7.897, 16.76], [0.399, 6.972, 14.83], [5.199, 3.459, 13.722], [9.286, 9.09, 13.785]]}, "notes_on_the_results": {"known_limit": "Where our DFT code holds a lanthanide's 4f shell in the core, it uses pslibrary's PAW files with an added f projector. That projector was set by agreement with VASP, so a repeat in VASP isn't wholly independent. "}, "run_times": ["melt and quench of 2 cells with the learned potential PET-MAD, 64 runs (165 atoms): 1,990 to 5,839 s each on 4 vCPUs (AMD EPYC, Intel Xeon).", "r²SCAN relaxation in our DFT code, 128 runs (165 atoms): 114 to 1,464 s each on 16 vCPUs (AMD EPYC, Intel Xeon).", "HSE06 single point in our DFT code, 4 runs (165 atoms): 517 to 882 s each on 16 vCPUs (AMD EPYC)."]}